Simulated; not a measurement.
{"formula": "Ta2O5", "space_group": "C2/c", "property": "a dopant's or impurity's charge states, levels and formation energy", "of": {"defect": "interstitial Ag"}, "series": ["Guests between the atoms in Ta2O5 (C2/c)", "Ag between the atoms in different crystals"], "results": {"r²SCAN": {"method": {"name": "r²SCAN supercell at one k-point, searched from several starting structures in PBEsol, corrected for its size, and set against HSE06's band edges, with the energies of the states that are stable or nearly so from a larger supercell of 168 atoms", "program": "VASP 6.6.1 for the supercells and the alignment of the band edges, and our DFT code for the host's permittivities, gap in HSE06 and competing phases, with our own scripts for the search, the relaxations and the size correction", "known_error": "As it's run here, against 10 measured levels of interstitials (all in Si or Ge), this method was 0.08 eV off on average, or 7% of the gap (18% at worst), where guessing mid-gap is 27% off. Any that it didn't find in the gap (2) count as at its edge. That passed our mark. As it's run here, against 33 measured levels of 4d and 5d metals on a site (21 in Si or Ge), this method was 0.18 eV off on average, or 14% of the gap (35% at worst), and mostly too high, where guessing mid-gap is 26% off. Any that it didn't find in the gap (5) count as at its edge. That passed our mark. The tests of the method as it's run here weren't blind: the calculation, and our rules for which values count, were refined after results on those cases had been seen, though nothing was fitted to them. Formation energies were checked only for 8 interstitial 3d metals in Si, and were 0.43 eV (16%) from measured ones on average, and mostly too low.", "formation_energies": "They are VASP's, all lowered by 0.09 eV, which is our DFT code's difference from it on single points at a charge of +1, each with its own elements. That is because VASP's PAW files here are lighter."}, "values": {"host_band_gap_in_HSE06_eV": 4.74, "stable_charges": [5, 4, 3, 2, 1, 0], "transition_levels": [{"charges": "+5/+4", "above_valence_band_eV": 0.46, "below_conduction_band_eV": 4.28}, {"charges": "+4/+3", "above_valence_band_eV": 0.87, "below_conduction_band_eV": 3.87}, {"charges": "+3/+2", "above_valence_band_eV": 1.15, "below_conduction_band_eV": 3.59}, {"charges": "+2/+1", "above_valence_band_eV": 1.4, "below_conduction_band_eV": 3.35}, {"charges": "+1/0", "rests_on": "a hydrogen-like model with r²SCAN's band mass", "above_valence_band_eV": 4.71, "below_conduction_band_eV": 0.03, "kind": "shallow donor"}], "formation_energy_with_fermi_level_at_valence_band_top_eV": {"+5": -4.64, "+4": -4.18, "+3": -3.31, "+2": -2.16, "+1": -0.77, "0": 3.94}, "formation_energy_with_fermi_level_in_mid_gap_eV": 1.6, "growth_for_these_energies": {"favours_the_defect": "most", "chemical_potentials_from_elements_at_0_K_eV": {"Ag": 0.0}, "in_equilibrium_with": ["elemental Ag"]}, "unpaired_electrons": {"+5": 0, "+4": 1, "+3": null, "+2": 1, "+1": 0}, "capture_of_a_carrier": {"charge_before": 2, "captures": "electron", "zero_phonon_line_eV": 3.34, "relaxation_energy_eV": 1.23, "mean_phonon_energy_meV": 53, "huang_rhys_factor": null, "classical_barrier_to_nonradiative_capture_eV": 0.9, "emission_peak_if_radiative_eV": 2.11, "emission_width_at_300_K_eV": 0.69}}, "bader_charges": {"method": "Bader's partition of r²SCAN's density in our DFT code, on VASP's structures and spins, in units of e. They are usually much smaller than formal charges.", "by_the_cell's_charge": {"+5": {"guest": 1.55, "nearest_neighbours": [{"element": "O", "count": 6, "mean_charge": -1.04, "in_the_perfect_crystal": -1.19}]}, "+4": {"guest": 1.38, "nearest_neighbours": [{"element": "O", "count": 6, "mean_charge": -1.09, "in_the_perfect_crystal": -1.19}]}, "+3": {"guest": 1.21, "nearest_neighbours": [{"element": "O", "count": 6, "mean_charge": -1.14, "in_the_perfect_crystal": -1.19}]}, "+2": {"guest": 0.99, "nearest_neighbours": [{"element": "O", "count": 5, "mean_charge": -1.16, "in_the_perfect_crystal": -1.17}]}, "+1": {"guest": 0.68, "nearest_neighbours": [{"element": "O", "count": 3, "mean_charge": -1.18, "in_the_perfect_crystal": -1.16}]}}}, "second_code": {"method": "Our DFT code repeated the stable states in r²SCAN as single points on VASP's structures and spins, with its own PAW files and its own energies of the elements. It then searched each for a lower electronic state, with the spin free and the atoms held. The structures, the band edges, any change in a larger supercell and any hydrogen-like estimate are taken from the first calculation, so those aren't checked.", "levels_above_valence_band": {"(+5/+4)": {"VASP_eV": 0.46, "dft_eV": 0.5, "difference_as_percent_of_the_gap": 0.8}, "(+4/+3)": {"VASP_eV": 0.87, "dft_eV": 0.89, "difference_as_percent_of_the_gap": 0.5}, "(+3/+2)": {"VASP_eV": 1.15, "dft_eV": 1.16, "difference_as_percent_of_the_gap": 0.2}, "(+2/+1)": {"VASP_eV": 1.4, "dft_eV": 1.39, "difference_as_percent_of_the_gap": -0.1}}, "formation_energy_from_the_elements_in_mid_gap": {"VASP_eV": 1.7, "dft_eV": 1.6, "difference_as_percent": -5.5}, "search_by_charge": {"+5": "It found no state more than 0.05 eV lower.", "+4": "It found no state more than 0.05 eV lower.", "+3": "It found no state more than 0.05 eV lower.", "+2": "It found no state more than 0.05 eV lower.", "+1": "It found no state more than 0.05 eV lower."}}, "g0w0": {"method": "Our DFT code ran G₀W₀ from r²SCAN, without spin–orbit coupling, on the host's own cell, with a k-mesh of 3×3×3, and on the defect's closed shells, with the supercell's 70 sites and one k-point. A closed shell's quasiparticle gives the level with the atoms held, and our own code corrects that for the cell's size, taking its charge as a point. VASP's energy of the relaxation that follows is added where an electron leaves, and subtracted where one arrives. A level that takes several electrons at once is the mean of its steps. These levels weren't converged in the cell's size or checked against measurements, and a d or f level can depend strongly on the functional from which G₀W₀ starts.", "host's_gap_eV": 4.9, "levels": {"(+5/+4)": {"r²SCAN's_level_as_percent_of_HSE06's_gap": 10, "G₀W₀'s_level_above_its_valence_band_eV": 0.21, "as_percent_of_its_gap": 4, "steps": [{"from_charge": 5, "to_charge": 4, "G₀W₀'s_level_with_the_atoms_held_eV": 1.19, "r²SCAN's_relaxation_energy_eV": 0.78, "change_in_a_larger_supercell_eV": -0.21}]}, "(+2/+1)": {"r²SCAN's_level_as_percent_of_HSE06's_gap": 29, "G₀W₀'s_level_above_its_valence_band_eV": 1.1, "as_percent_of_its_gap": 22, "steps": [{"from_charge": 1, "to_charge": 2, "G₀W₀'s_level_with_the_atoms_held_eV": 0.32, "r²SCAN's_relaxation_energy_eV": 0.79, "change_in_a_larger_supercell_eV": -0.01}]}}}}, "HSE06": {"method": {"name": "HSE06 supercell at one k-point, with the atoms relaxed from where r²SCAN left them after a search in PBEsol, and corrected for its size, with r²SCAN's changes of energy in a larger supercell of 168 atoms", "program": "Our DFT code, after the semilocal runs in VASP 6.6.1, with our own scripts for the search, the relaxations and the size correction", "known_error": "As it's run here, against 9 measured levels of interstitials (all in Si or Ge), this method was 0.13 eV off on average, or 12% of the gap (28% at worst), where guessing mid-gap is 26% off. Any that it didn't find in the gap (2) count as at its edge. That missed our pass mark, since it lacked over a fifth of the levels. It gave no value for 1 more. As it's run here, against 33 measured levels of 4d and 5d metals on a site (21 in Si or Ge), this method was 0.12 eV off on average, or 10% of the gap (32% at worst), and mostly too high, where guessing mid-gap is 26% off. Any that it didn't find in the gap (6) count as at its edge. That passed our mark. The tests of the method as it's run here weren't blind: the calculation, and our rules for which values count, were refined after results on those cases had been seen, though nothing was fitted to them."}, "values": {"host_band_gap_eV": 4.75, "stable_charges": [5, 4, 3, 2, 1, 0], "transition_levels": [{"charges": "+5/+4", "above_valence_band_eV": 0.25, "below_conduction_band_eV": 4.5}, {"charges": "+4/+3", "above_valence_band_eV": 0.62, "below_conduction_band_eV": 4.13}, {"charges": "+3/+2", "above_valence_band_eV": 0.99, "below_conduction_band_eV": 3.76}, {"charges": "+2/+1", "above_valence_band_eV": 1.23, "below_conduction_band_eV": 3.52}, {"charges": "+1/0", "rests_on": "a hydrogen-like model with r²SCAN's band mass", "above_valence_band_eV": 4.72, "below_conduction_band_eV": 0.03, "kind": "shallow donor"}], "capture_of_a_carrier": {"charge_before": 2, "captures": "electron", "zero_phonon_line_eV": 3.52, "relaxation_energy_eV": 1.34, "mean_phonon_energy_meV": 56, "huang_rhys_factor": null, "classical_barrier_to_nonradiative_capture_eV": 0.88, "emission_peak_if_radiative_eV": 2.18, "emission_width_at_300_K_eV": 0.73}}}, "DD-RSH-CAM": {"method": {"name": "DD-RSH-CAM supercell at one k-point, with the atoms relaxed from where r²SCAN left them after a search in PBEsol, and also from where the other hybrid did, and corrected for its size, with r²SCAN's changes of energy in a larger supercell of 168 atoms", "program": "Our DFT code, after the semilocal runs in VASP 6.6.1, with our own scripts for the search, the relaxations and the size correction", "known_error": "As it's run here, against 9 measured levels of interstitials (all in Si or Ge), this method was 0.23 eV off on average, or 20% of the gap (54% at worst), and mostly too high, where guessing mid-gap is 26% off. Any that it didn't find in the gap (2) count as at its edge. That missed our pass mark, since it lacked over a fifth of the levels. It gave no value for 1 more. As it's run here, against 31 measured levels of 4d and 5d metals on a site (21 in Si or Ge), this method was 0.17 eV off on average, or 13% of the gap (32% at worst), and mostly too high, where guessing mid-gap is 25% off. Any that it didn't find in the gap (6) count as at its edge. That passed our mark. It gave no value for 2 more. The tests of the method as it's run here weren't blind: the calculation, and our rules for which values count, were refined after results on those cases had been seen, though nothing was fitted to them."}, "values": {"stable_charges": null, "transition_levels": null}}}, "agreement": "The functionals r²SCAN and HSE06 agree that this defect can turn positive (a donor level), and that it is stable at a charge of +5, +4, +3, +2, +1 and 0. A level counts here however deep it is, and needn't dope the crystal. The defect has no settled list of charges in DD-RSH-CAM. Of the levels that can be compared, (+5/+4) differs most: r²SCAN and HSE06 put it 10% and 5% of the way up their gaps, and differ by 5% of the gap. Levels that aren't settled in DD-RSH-CAM are left out of this comparison, and may differ more. These results aren't independent: the hybrids start from r²SCAN's structures and spins, or from each other's, and try no other charge, and r²SCAN takes HSE06's band edges. At a charge of +3 their spins differ, with a net moment of 2 μB in r²SCAN, 0 μB in HSE06 and 2 μB in DD-RSH-CAM.", "formation_energy_from_the_elements_in_mid_gap": {"about": "The guest comes from its element at 0 K, and any atom that it replaces returns to its own, so no compound limits their chemical potentials. The Fermi level is in the middle of HSE06's gap, and each method has its own lowest charge there. The elements have r²SCAN's structures and magnetic orders in each method, but for weak moments and moves worth under 0.05 eV, and any change that r²SCAN found in a larger supercell is added in each. Unless it's noted otherwise, the r²SCAN and rev-vdW-DF2 values are VASP's, shifted by our DFT code's difference from it on single points in r²SCAN. The HSE06 value comes from the same code and supercells as its levels, with no dispersion forces. The rev-vdW-DF2 value comes from single points in VASP on r²SCAN's structures and spins, at each charge within 0.5 eV of the lowest in r²SCAN. HSE06's and rev-vdW-DF2's formation energies haven't been checked against measurements.", "r²SCAN": {"program": "VASP, shifted towards our DFT code", "charge": 1, "energy_eV": 1.6}, "HSE06": {"program": "our DFT code", "charge": 1, "energy_eV": 1.65, "by_charge_with_fermi_level_at_valence_band_top_eV": {"+5": -3.81, "+4": -3.56, "+3": -2.94, "+2": -1.96, "+1": -0.73}}, "rev-vdW-DF2": {"program": "VASP, shifted towards our DFT code", "charge": 1, "energy_eV": 1.7}, "agreement": {"on_the_sign": "they agree", "spread_eV": 0.1, "spread_as_percent_of_the_mean_size": 6}}, "explaining_quantities": {"about": "These are for the first supercell, and the charges that came out stable, except those whose energy is only an estimate. Each functional relaxes from the last one's structure, and stops once it's predicted to gain under 8 meV more (16 in r²SCAN, after its first step), so distances may be a few hundredths of an Å off its own minimum, or still the last one's. One k-point can split bonds that should be equal, by as much as 6% for a soft centre in a narrow gap, and so a splitting of that size doesn't show a real distortion. A guest's move off its site may be false too. Orbitals are Kohn–Sham ones at the supercell's one k-point, which misses the band edges, and count from that functional's own valence-band top with no correction for the cell's charge, so they aren't transition levels. The nearest atoms needn't all be bonded.", "host_band_edges_on_r²SCAN's_structure_with_the_mean_potentials_aligned": {"r²SCAN": {"valence_band_top_eV": 0.0, "conduction_band_bottom_eV": 3.63}, "HSE06": {"valence_band_top_eV": -0.72, "conduction_band_bottom_eV": 4.02}}, "host_static_permittivity_in_r²SCAN_principal_values": [20.1, 29.1, 47.3], "r²SCAN": {"moments_and_shares": "within VASP's atomic spheres", "by_charge": {"+5": {"nearest_atoms_Å": {"O": [1.96, 1.99, 2.0, 2.0, 2.02, 2.07]}, "largest_move_of_a_host_atom_Å": 0.33, "the_cell's_moment_μB": 0, "highest_filled_orbital": {"eV": -0.18, "percent_on_the_guest": 0}, "lowest_empty_orbital": {"eV": 0.65, "percent_on_the_guest": 32}}, "+4": {"nearest_atoms_Å": {"O": [1.98, 1.99, 1.99, 2.03, 2.17, 2.27]}, "largest_move_of_a_host_atom_Å": 0.28, "the_cell's_moment_μB": 1, "moment_on_the_guest_μB": 0.26, "highest_filled_orbital": {"eV": 0.03, "percent_on_the_guest": 24}, "lowest_empty_orbital": {"eV": 0.82, "percent_on_the_guest": 31}}, "+3": {"is_settled": false, "nearest_atoms_Å": {"O": [2.07, 2.08, 2.12, 2.12, 2.19, 2.26]}, "largest_move_of_a_host_atom_Å": 0.24, "the_cell's_moment_μB": 2, "moment_on_the_guest_μB": 0.7, "highest_filled_orbital": {"eV": 0.25, "percent_on_the_guest": 34}, "lowest_empty_orbital": {"eV": 1.1, "percent_on_the_guest": 39}}, "+2": {"nearest_atoms_Å": {"O": [2.05, 2.09, 2.17, 2.21, 2.31, 2.54]}, "largest_move_of_a_host_atom_Å": 0.22, "the_cell's_moment_μB": 1, "moment_on_the_guest_μB": 0.43, "highest_filled_orbital": {"eV": 0.49, "percent_on_the_guest": 39}, "lowest_empty_orbital": {"eV": 1.31, "percent_on_the_guest": 48}}, "+1": {"nearest_atoms_Å": {"O": [2.09, 2.12, 2.14, 2.69]}, "largest_move_of_a_host_atom_Å": 0.32, "the_cell's_moment_μB": 0, "highest_filled_orbital": {"eV": 0.65, "percent_on_the_guest": 51}, "lowest_empty_orbital": {"eV": 3.73, "percent_on_the_guest": 0}}}}, "HSE06": {"moments_and_shares": "Hirshfeld's and Voronoi's, in our DFT code", "by_charge": {"+5": {"nearest_atoms_Å": {"O": [1.91, 1.96, 1.97, 1.98, 1.98, 2.0]}, "largest_move_of_a_host_atom_Å": 0.32, "the_cell's_moment_μB": 0, "highest_filled_orbital": {"eV": -0.19, "percent_on_the_guest": 0}, "lowest_empty_orbital": {"eV": 1.9, "percent_on_the_guest": 30}}, "+4": {"nearest_atoms_Å": {"O": [1.94, 1.97, 1.98, 2.0, 2.18, 2.23]}, "largest_move_of_a_host_atom_Å": 0.28, "the_cell's_moment_μB": 1, "moment_on_the_guest_μB": 0.27, "highest_filled_orbital": {"eV": -0.02, "percent_on_the_guest": 17}, "lowest_empty_orbital": {"eV": 1.87, "percent_on_the_guest": 28}}, "+3": {"nearest_atoms_Å": {"O": [1.97, 1.97, 1.98, 2.02, 2.31, 2.44]}, "largest_move_of_a_host_atom_Å": 0.26, "the_cell's_moment_μB": 0, "highest_filled_orbital": {"eV": 0.24, "percent_on_the_guest": 19}, "lowest_empty_orbital": {"eV": 2.48, "percent_on_the_guest": 38}}, "+2": {"nearest_atoms_Å": {"O": [2.05, 2.09, 2.14, 2.22, 2.29, 2.53]}, "largest_move_of_a_host_atom_Å": 0.2, "the_cell's_moment_μB": 1, "moment_on_the_guest_μB": 0.47, "highest_filled_orbital": {"eV": 0.35, "percent_on_the_guest": 26}, "lowest_empty_orbital": {"eV": 2.47, "percent_on_the_guest": 46}}, "+1": {"nearest_atoms_Å": {"O": [2.09, 2.13, 2.15, 2.68]}, "largest_move_of_a_host_atom_Å": 0.3, "the_cell's_moment_μB": 0, "highest_filled_orbital": {"eV": 0.56, "percent_on_the_guest": 41}, "lowest_empty_orbital": {"eV": 4.86, "percent_on_the_guest": 0}}}}, "DD-RSH-CAM": {"moments_and_shares": "Hirshfeld's and Voronoi's, in our DFT code", "by_charge": {"+5": {"is_settled": false, "nearest_atoms_Å": {"O": [1.9, 1.94, 1.96, 1.97, 1.99, 1.99]}, "largest_move_of_a_host_atom_Å": 0.32, "the_cell's_moment_μB": 0, "highest_filled_orbital": {"eV": -0.2, "percent_on_the_guest": 0}, "lowest_empty_orbital": {"eV": 2.86, "percent_on_the_guest": 30}}, "+4": {"is_settled": false, "nearest_atoms_Å": {"O": [1.94, 1.96, 1.98, 1.99, 2.31, 2.34]}, "largest_move_of_a_host_atom_Å": 0.38, "the_cell's_moment_μB": 1, "moment_on_the_guest_μB": 0.08, "highest_filled_orbital": {"eV": -0.15, "percent_on_the_guest": 5}, "lowest_empty_orbital": {"eV": 3.38, "percent_on_the_guest": 19}}, "+3": {"is_settled": false, "nearest_atoms_Å": {"O": [2.07, 2.08, 2.09, 2.11, 2.13, 2.21]}, "largest_move_of_a_host_atom_Å": 0.23, "the_cell's_moment_μB": 2, "moment_on_the_guest_μB": 0.77, "highest_filled_orbital": {"eV": -0.08, "percent_on_the_guest": 16}, "lowest_empty_orbital": {"eV": 3.36, "percent_on_the_guest": 37}}, "+2": {"is_settled": false, "nearest_atoms_Å": {"O": [2.05, 2.08, 2.12, 2.23, 2.27, 2.51]}, "largest_move_of_a_host_atom_Å": 0.18, "the_cell's_moment_μB": 1, "moment_on_the_guest_μB": 0.52, "highest_filled_orbital": {"eV": 0.37, "percent_on_the_guest": 23}, "lowest_empty_orbital": {"eV": 3.8, "percent_on_the_guest": 49}}, "+1": {"is_settled": false, "nearest_atoms_Å": {"O": [2.1, 2.14, 2.15, 2.67]}, "largest_move_of_a_host_atom_Å": 0.27, "the_cell's_moment_μB": 0, "highest_filled_orbital": {"eV": 0.5, "percent_on_the_guest": 37}, "lowest_empty_orbital": {"eV": 5.76, "percent_on_the_guest": 0}}, "0": {"is_settled": false, "nearest_atoms_Å": {"O": [2.1, 2.15, 2.16, 2.68]}, "largest_move_of_a_host_atom_Å": 0.28, "the_cell's_moment_μB": 1, "moment_on_the_guest_μB": 0.01, "highest_filled_orbital": {"eV": 4.88, "percent_on_the_guest": 0}, "lowest_empty_orbital": {"eV": 5.75, "percent_on_the_guest": 0}}}}}, "structure": {"host": {"relaxed_in": "r²SCAN", "relaxed_by": "our DFT code", "cell": {"a": 12.823, "b": 4.867, "c": 5.535, "beta": 103.8}, "sites": [["Ta", "8f", 0.1403, 0.2463, 0.2657], ["O", "4e", 0, 0.1033, 0.25], ["O", "8f", 0.1103, 0.4453, 0.9752], ["O", "8f", 0.2049, 0.0705, 0.6276]], "starting_structure": "a calculated one from the Open Quantum Materials Database"}, "defect_in_r²SCAN": {"supercell_vectors_Å": [[6.411, -7.301, 0.028], [-7.755, -2.434, 5.341], [-5.068, -7.301, -5.397]], "the_16_nearest_atoms_from_the_guest_by_charge_Å": {"+5": [["O", 1.01, -1.48, -0.8], ["O", 0.3, -0.88, 1.75], ["O", -0.05, 0.64, -1.89], ["O", -0.69, 1.72, 0.74], ["O", -1.79, -0.81, -0.5], ["O", 1.88, 0.86, 0.0], ["Ta", 1.92, 0.02, -2.14], ["Ta", 1.09, -2.67, 0.84], ["Ta", 1.13, 2.72, 0.86], ["Ta", -1.99, 0.03, -2.36], ["O", -0.72, -3.13, 0.62], ["O", 1.38, 1.63, 2.66], ["O", 2.83, -1.55, 1.31], ["Ta", 0.41, 0.11, 3.48], ["O", -2.83, 1.59, -1.44], ["Ta", -2.52, 2.46, 0.52]], "+4": [["O", 1.06, -1.46, -0.82], ["O", 0.36, -0.9, 1.74], ["O", -0.65, 1.75, 0.7], ["O", -0.02, 0.64, -1.93], ["O", -1.86, -0.91, -0.65], ["O", 2.07, 0.92, -0.07], ["Ta", 1.94, 0.04, -2.14], ["Ta", 1.13, -2.64, 0.78], ["Ta", 1.2, 2.68, 0.78], ["Ta", -1.94, 0.02, -2.36], ["O", -0.69, -3.12, 0.57], ["O", 1.44, 1.61, 2.6], ["Ta", 0.45, 0.11, 3.45], ["O", 2.88, -1.54, 1.26], ["O", -2.46, -1.44, 2.04], ["Ta", -2.48, 2.46, 0.47]], "+3, not settled": [["O", -0.62, 1.86, 0.67], ["O", 0.46, -0.96, 1.79], ["O", 1.18, -1.51, -0.91], ["O", -1.79, -0.89, -0.69], ["O", 0.04, 0.66, -2.08], ["O", 2.07, 0.91, -0.09], ["Ta", 1.96, 0.04, -2.17], ["Ta", 1.18, -2.59, 0.71], ["Ta", -1.83, 0.06, -2.39], ["Ta", 1.23, 2.66, 0.72], ["O", -0.63, -3.1, 0.53], ["O", 1.49, 1.62, 2.58], ["Ta", 0.49, 0.1, 3.4], ["O", -2.4, -1.44, 2.0], ["Ta", -2.45, -2.47, 0.47], ["O", -2.73, 1.61, -1.51]], "+2": [["O", -0.49, 1.91, 0.56], ["O", 0.62, -0.98, 1.74], ["O", 1.29, -1.45, -0.98], ["O", -1.76, -0.99, -0.91], ["O", 0.17, 0.69, -2.2], ["O", 2.34, 0.95, -0.23], ["Ta", 1.31, -2.55, 0.59], ["Ta", -1.68, 0.06, -2.47], ["Ta", 1.4, 2.59, 0.56], ["Ta", 2.04, 0.07, -2.22], ["O", -0.5, -3.1, 0.41], ["O", -2.26, -1.42, 1.85], ["O", 1.64, 1.59, 2.46], ["Ta", 0.63, 0.11, 3.31], ["O", -1.14, 0.77, 3.1], ["Ta", -2.32, -2.47, 0.33]], "+1": [["O", 0.04, 2.08, 0.01], ["O", -1.21, -1.06, -1.39], ["O", 1.25, -1.02, 1.4], ["O", -1.77, -1.43, 1.44], ["O", 1.81, -1.42, -1.42], ["O", 0.68, 0.75, -2.65], ["O", -0.63, 0.75, 2.68], ["O", -2.76, 0.93, 0.65], ["O", 2.81, 0.93, -0.63], ["Ta", 1.82, -2.45, 0.12], ["Ta", -1.8, -2.49, -0.09], ["Ta", -1.12, 0.09, -2.87], ["O", 0.02, -3.1, 0.02], ["Ta", 1.16, 0.11, 2.9], ["Ta", -1.82, 2.54, -0.07], ["Ta", 1.91, 2.57, 0.11]]}}}, "notes": {"on all the methods": ["Charges from +5 to −1 were calculated, in a supercell of 70 atoms whose images lie 9.7 Å apart. There, at one mean-value k-point, away from Γ, VASP relaxed 101 defect structures with PBEsol, and then, with r²SCAN, the best at each charge that the defect held. A relaxation stops, often at its first step in the second functional, once it is predicted to gain under 4 meV more in the first or 8 meV in the second (16 after its first step), and that gain is counted. One that runs out of steps may have up to 50 meV left. The size correction (after Kumagai and Oba) uses a static permittivity of 20 to 47 by axis. Of the structures in PBEsol, 52 began from random places, at charges of +5, +4, +3, +2 and +1, and three of these came to no usable end. Where PBEsol left other forms near the best there, the lowest few were relaxed in r²SCAN too. Last, three in PBEsol began from the best structure of a nearby charge. That stage found no clearly lower state that is counted.", "Only its likeliest places and some random ones were calculated, so a lower one may have been missed.", "A guest that takes a host atom's site, and leaves that atom between the others, can count as this defect too, but the search often misses such forms. The values aren't compared with those of the two as separate defects, which may cost less.", "Every value leaves out spin–orbit coupling, which in r²SCAN narrows the host's gap by 0.03 eV (1%).", "The host was relaxed with its symmetry kept. On a coarser k-mesh that both codes took, VASP's gap with the supercell's PAW files differs from our DFT code's in HSE06 by −0.093 eV (−2.0%), and in DD-RSH-CAM by −0.162 eV (−2.9%). The conduction-band bottom is set by our DFT code's gap, so depths below it from VASP's cells would change by as much against VASP's own.", "DD-RSH-CAM's share of exact exchange comes from the electronic permittivity in r²SCAN, and wasn't made self-consistent. Fitted to the screening in the random-phase approximation on r²SCAN's bands, its inverse range is 1.43 Å⁻¹.", "The search can still miss a lower structure. In 91 settled defects of a random sample, twelve further random starting structures at each charge that they held lowered the least energy at some Fermi level by over 0.1 eV in 11, in r²SCAN's first supercell. The median of those falls was 0.4 eV (17% of the gap), and the largest 1.9 eV. Counting unstable charges too, 27 of 424 states fell by over 0.1 eV. This record's values include no such further random structures.", "To scale any error here, 0.1 eV is 2.1% of this crystal's gap in HSE06. The tests and other runs of ours that the methods' notes cite mostly used earlier builds of the programs."], "on r²SCAN": ["Aligned by the mean electrostatic potential, HSE06's valence-band top lies 0.72 eV below r²SCAN's, and its conduction-band bottom 0.39 eV above r²SCAN's, whose gap is 3.63 eV with the supercell's settings. Unless it is said below, a deep level stays put while those edges move, so its depth changes by that edge's shift.", "With r²SCAN, VASP also relaxed the states that are stable or nearly so in a larger supercell, of 168 atoms whose images lie 12.8 Å apart, and corrected them likewise. That changed their energies by +0.35 eV at +5, +0.15 eV at +4, +0.07 eV at +3, −0.05 eV at +2 and −0.05 eV at +1. The results include those changes, while the structures and the relaxation that follows a capture are the first cell's. Any other charge takes the change of the nearest one that was repeated. Counting from the valence-band top, the first cell alone gave (+5/+4) at 0.67 eV; (+4/+3) at 0.94 eV; (+3/+2) at 1.26 eV; (+2/+1) at 1.40 eV; (+1/0) shallow, about 0.028 eV from the conduction-band bottom by a hydrogen-like model. A still larger cell might move (+5/+4) and (+3/+2) by up to as much again, either way.", "The level (+1/0) is shallow: no deeper state of its electron was found by a search that began in PBEsol, and a hydrogen-like model with a calculated band mass of 1.9 free-electron masses binds it by roughly 0.028 eV.", "At a charge of +1, it has 3 O at 2.09 to 2.14 Å. At a charge of +2, with one unpaired electron and 60% of the atoms' spin on one Ag and one O, it has 5 O at 2.05 to 2.31 Å. At a charge of +3, with two unpaired electrons and 35% of the atoms' spin on one Ag, it has 6 O at 2.07 to 2.26 Å. At a charge of +4, with one unpaired electron and 72% of the atoms' spin on one Ag and two O, it has 6 O at 1.98 to 2.27 Å. At a charge of +5, it has 6 O at 1.96 to 2.07 Å.", "At a charge of +2 the defect can capture an electron from the conduction-band bottom, which frees 3.34 eV. The atoms then move, by 7.4 amu^½ Å in mass-weighted distance, and give 1.23 eV to phonons, so the emission peaks at 2.11 eV. Of that relaxation, 0.33 eV is the correction for the cell's size, mostly for the ions' polarisation beyond it. The motion and its forces are only those within the cell. By the forces that set off that motion, the phonons' mean energy is 53 meV. That makes the band 0.60 eV wide at half its height in the cold, and 0.69 eV at 300 K. The two states' parabolas cross 0.90 eV up, which is the classical barrier to capture without light. Any error in HSE06's gap passes into these energies. Stiff modes rule the phonons' mean energy, and far softer ones the atoms' motion, so that Huang–Rhys factor can't be trusted. This isn't the light of a transition within Ag's own d or f shells, which wasn't calculated. In our tests of an earlier version of this method in GaN, emission peaks were 0.15 to 0.9 eV too low, or 4 to 26% of its gap.", "Where Ag has a partly filled d or f shell, its levels are less sure, since r²SCAN misplaces such a shell. The spin isn't settled, since in the first supercell, with no unpaired electrons the charge of +3 lies only about 0.02 eV higher than with two. At a charge of +5 the correction for the cell's size is 2.4 eV. It takes the charge as a point, and hasn't been tested here at so high a charge, so what rests on that state is less sure than usual.", "With the Fermi level less than 1.10 eV above the valence-band top its energy is below zero, so it would form until it had pushed the Fermi level back.", "The size correction reaches 2.4 eV in the first supercell, so the energy at a charge of +5 and +4 is less sure. The level (+5/+4) lies inside r²SCAN's own valence band, and would leave the gap if it moved with that edge to HSE06's. By this method, the last hole at a charge of +5 is bound hardly more deeply, if at all, than one that traps itself in the perfect crystal, which gains 0.50 eV with its self-interaction avoided. So it may belong or pass to the host, and that charge may not be stable. In such a compound of Ta, HSE06's gap may be too wide as well as too narrow, and the levels' depths err with it. The edges' error also passes into the formation energies of charged states, and of those with a shallow or localised carrier.", "The chemical potentials rest on energies at 0 K in r²SCAN, by our DFT code, of the elements, the host and any competing phases, each relaxed within its symmetry and searched for lower magnetic states in small cells. Those phases were picked from lists of known and predicted crystals by earlier calculations and learned potentials' estimates, so one may have been missed. Unmeasured cells that seem to be only the host with a little of the guest weren't counted.", "Only the nearest neighbours are listed, so longer bonds may be left out."], "on HSE06": ["Our DFT code then relaxed the perfect cell and seven of the defect's structures in HSE06, on the same lattice. The perfect cell's atoms moved by up to 0.04 Å, which gained 0.10 eV, and the defect's structures were given the same moves beforehand. The valence-band top and the gap of 4.75 eV are HSE06's by our DFT code for the crystal's own cell, whose atoms were relaxed likewise, but on a k-mesh and with its symmetry kept. That widened the gap by 0.01 eV.", "At each structure's end our DFT code searched for a lower electronic state, with the net spin free. The atoms were held in that search, so it can miss a state that is lower only once they have moved. For the states that count it found none more than 0.03 eV lower.", "With r²SCAN, VASP also relaxed the states that are stable or nearly so in a larger supercell, of 168 atoms whose images lie 12.8 Å apart, and corrected them likewise. That changed their energies by +0.35 eV at +5, +0.15 eV at +4, +0.07 eV at +3, −0.05 eV at +2 and −0.05 eV at +1. HSE06 wasn't run in that cell, and its energies at those charges are given the same changes. A still larger cell might move a level by up to as much again, either way. Any other charge takes the change of the nearest one that was repeated.", "As the Fermi level rises through the gap, the defect's charge goes from +5 to +4, then +3, then +2, then +1, then 0. (+5/+4) lies 0.25 eV above the valence-band top and 4.50 eV below the conduction-band bottom. (+4/+3) lies 0.62 eV above the valence-band top and 4.13 eV below the conduction-band bottom. (+3/+2) lies 0.99 eV above the valence-band top and 3.76 eV below the conduction-band bottom. (+2/+1) lies 1.23 eV above the valence-band top and 3.52 eV below the conduction-band bottom. (+1/0) is shallow: no deeper state of its electron was found, and a hydrogen-like model with a calculated band mass of 1.9 free-electron masses binds it by roughly 0.028 eV. No negative state was found to be stable in the gap.", "Counting from the valence-band top, the study from r²SCAN's energies, in HSE06's gap of 4.74 eV on r²SCAN's structure, has (+5/+4) at 0.46 eV; (+4/+3) at 0.87 eV; (+3/+2) at 1.15 eV; (+2/+1) at 1.40 eV; (+1/0) shallow, about 0.028 eV from the conduction-band bottom by a hydrogen-like model.", "At a charge of +1, it has 3 O at 2.09 to 2.15 Å. At a charge of +2, with one unpaired electron and 46% of the atoms' spin on one Ag, it has 5 O at 2.05 to 2.29 Å. At a charge of +3, it has 5 O at 1.97 to 2.31 Å. At a charge of +4, with one unpaired electron and 76% of the atoms' spin on two O and one Ag, it has 6 O at 1.94 to 2.23 Å. At a charge of +5, it has 6 O at 1.91 to 2.00 Å.", "In HSE06 some of the charge is in a band at a charge of 0, so that state is left out.", "The defect's own relaxation in HSE06 gained 0.13 eV at +5, 0.07 eV at +4, 0.05 eV at +3, 0.03 eV at +2 and 0.02 eV at +1.", "At a charge of +2 the defect can capture an electron from the conduction-band bottom, which frees 3.52 eV. The atoms then move, by 7.4 amu^½ Å in mass-weighted distance, and give 1.34 eV to phonons, so the emission peaks at 2.18 eV. Of that relaxation, 0.35 eV is the correction for the cell's size, mostly for the ions' polarisation beyond it. The motion and its forces are only those within the cell. By the forces that set off that motion, the phonons' mean energy is 56 meV. That makes the band 0.65 eV wide at half its height in the cold, and 0.73 eV at 300 K. The two states' parabolas cross 0.88 eV up, which is the classical barrier to capture without light. Any error in HSE06's gap passes into these energies. Stiff modes rule the phonons' mean energy, and far softer ones the atoms' motion, so that Huang–Rhys factor can't be trusted. This isn't the light of a transition within Ag's own d or f shells, which wasn't calculated. This hybrid's light, as it's calculated here, wasn't checked against measurement.", "Where Ag has a partly filled d or f shell, its levels are less sure, since its starting structures and spins come from semilocal functionals, and a hybrid too can misplace such a shell. That near the valence-band top, and at so high a charge, (+5/+4) may not lie in the gap at all, given the error of the correction for the cell's size. At a charge of +5 the correction for the cell's size is 0.9 eV. It takes the charge as a point, and hasn't been tested here at so high a charge, so what rests on that state is less sure than usual.", "These further numbers aren't settled. A state at a charge of 0 isn't counted, since some of the charge is in a band. If it is counted, then by HSE06's own states, at +5, +4, +3, +2, +1 and 0, (+1/0) lies 0.11 eV below the conduction-band bottom. The energy of so spread an electron depends on the cell. At its one k-point, the perfect crystal's lowest empty level lies 0.13 eV above the conduction-band bottom, and the electron gains up to 0.16 eV by exchange with itself.", "A shallow level's depth isn't the hybrid's own, since the model takes the mass and permittivity that the study in r²SCAN used. In the study in r²SCAN, the last hole at a charge of +5 is bound hardly more deeply, if at all, than one that traps itself in the perfect crystal, which gains 0.50 eV with its self-interaction avoided. So it may belong or pass to the host, and that charge may not be stable. In such a compound of Ta, HSE06's gap may be too wide as well as too narrow, and the levels' depths err with it.", "The search can miss holes that are trapped on separate anions, and the hybrid was given a further start for them only where its notes say so, on one choice of atoms. So a state with several holes may lie lower than any here, by some tenths of an eV or more, which would move or add levels on the valence band's side.", "Only the nearest neighbours are listed, so longer bonds may be left out."], "on DD-RSH-CAM": ["Our DFT code then relaxed the perfect cell and eight of the defect's structures in DD-RSH-CAM, on the same lattice. The perfect cell's atoms moved by up to 0.07 Å, which gained 0.39 eV, and the defect's structures were given the same moves beforehand. The valence-band top and the gap of 5.64 eV are DD-RSH-CAM's by our DFT code for the crystal's own cell, whose atoms were relaxed likewise, but on a k-mesh and with its symmetry kept. That widened the gap by 0.02 eV. DD-RSH-CAM's share of exact exchange falls from 100% at short range to 19% at long range, which is the inverse of the crystal's electronic permittivity, and is half way between at 0.3 Å. Where a band edge is made of d levels whose shell isn't full, DD-RSH-CAM's gap can be far too wide: by 1 to 3 eV in the monoxides from MnO to NiO (Liu et al., 2020, J. Phys.: Condens. Matter 32, 015502). In our tests it is 0.7 eV too wide in TiO₂, whose shell is empty, and in LiCoO₂, whose cobalt has no moment, it is 6.5 eV where HSE06 gives 4.2.", "At each structure's end our DFT code searched for a lower electronic state, with the net spin free. The atoms were held in that search, so it can miss a state that is lower only once they have moved. For the states that count it found none more than 0.03 eV lower.", "At a charge of +3 the defect was also relaxed from the structure and spin that it has in HSE06, which gave no clearly lower state that it holds tightly.", "With r²SCAN, VASP also relaxed the states that are stable or nearly so in a larger supercell, of 168 atoms whose images lie 12.8 Å apart, and corrected them likewise. That changed their energies by +0.35 eV at +5, +0.15 eV at +4, +0.07 eV at +3, −0.05 eV at +2 and −0.05 eV at +1. DD-RSH-CAM wasn't run in that cell, and its energies at those charges are given the same changes. A still larger cell might move a level by up to as much again, either way. Any other charge takes the change of the nearest one that was repeated.", "Its levels in DD-RSH-CAM aren't settled, since at a charge of 0 a carrier has a wide orbital, which in so small a cell gains up to 0.4 eV too much by exchange with itself.", "Counting from the valence-band top, the study from r²SCAN's energies, in HSE06's gap of 4.7 eV, has (+5/+4) at 0.46 eV; (+4/+3) at 0.87 eV; (+3/+2) at 1.15 eV; (+2/+1) at 1.40 eV; (+1/0) shallow, about 0.028 eV from the conduction-band bottom by a hydrogen-like model. That puts (+5/+4) 4.28 eV, (+4/+3) 3.87 eV, (+3/+2) 3.59 eV and (+2/+1) 3.34 eV below HSE06's conduction-band bottom.", "These further numbers aren't settled. By DD-RSH-CAM's own states, at +5, +4, +3, +2, +1 and 0, (+5/+4) lies 0.44 eV above the valence-band top, (+4/+3) lies 1.07 eV above the valence-band top, (+3/+2) lies 1.42 eV above the valence-band top, (+2/+1) lies 1.76 eV above the valence-band top and (+1/0) lies 0.35 eV below the conduction-band bottom. The energy of so spread an electron depends on the cell. At its one k-point, the perfect crystal's lowest empty level lies 0.14 eV above the conduction-band bottom, and the electron gains up to 0.37 eV by exchange with itself."]}, "run_times": ["HSE06 single point, with a search for lower states, in our DFT code, 2 runs (70 to 71 atoms): 198 to 444 s each on 8 vCPUs (AMD EPYC).", "HSE06 relaxation, with a search for lower states, in our DFT code (70 atoms): 16 s on one H200.", "HSE06 band edges of the host in our DFT code (14 atoms): 24 s on 16 vCPUs (AMD EPYC).", "HSE06 relaxation of the host's own cell in our DFT code (14 atoms): 191 s on 8 vCPUs (Intel Xeon).", "HSE06 band edges of the host in our DFT code (14 atoms): 157 s on 8 vCPUs (Intel Xeon).", "HSE06 relaxation, with a search for lower states, in our DFT code, 8 runs (71 atoms): 511 to 3,160 s each on 8 vCPUs (AMD EPYC, Intel Xeon).", "DD-RSH-CAM single point, with a search for lower states, in our DFT code (70 atoms): 620 s on 8 vCPUs (AMD EPYC).", "DD-RSH-CAM relaxation, with a search for lower states, in our DFT code, 9 runs (70 to 71 atoms): 625 to 4,559 s each on 8 vCPUs (AMD EPYC, Intel Xeon).", "DD-RSH-CAM band edges of the host in our DFT code (14 atoms): 86 s on 16 vCPUs (AMD EPYC).", "DD-RSH-CAM relaxation of the host's own cell in our DFT code (14 atoms): 487 s on 8 vCPUs (Intel Xeon).", "DD-RSH-CAM band edges of the host in our DFT code (14 atoms): 159 s on 8 vCPUs (AMD EPYC).", "HSE06 single point of a reference in our DFT code (1 atoms): 16 s on 8 vCPUs (AMD EPYC).", "r²SCAN single point, with a search for lower states, in our DFT code, 6 runs (70 to 71 atoms): 41 to 259 s each on 8 vCPUs (AMD EPYC, Intel Xeon).", "r²SCAN single point of a reference in our DFT code (1 atoms): 4 s on 8 vCPUs (AMD EPYC).", "G₀W₀ of the host in our DFT code (14 atoms): 18 s on 16 vCPUs (AMD EPYC).", "G₀W₀ of a doped supercell in our DFT code, 2 runs (71 atoms): 119 to 126 s each on 16 vCPUs (AMD EPYC)."]}